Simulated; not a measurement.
{"formula": "RbNa2LiI4", "space_group": "Cmcm", "property": "Bader charges", "method": {"name": "r²SCAN+rVV10, with Bader's analysis of the density", "program": "our DFT code", "known_error": "In our tests on over 100 crystals, our DFT code's and VASP's mean charges of an element differed by 0.01 e in the median, and by about 0.3 e at most, in perchlorates, where our DFT code's match a calculation with all the electrons."}, "notes": ["A Bader charge is not an oxidation state: in a salt it's usually smaller, and in an alloy it also counts how the atoms share the space.", "Our own script averages the atoms' charges, and gives any maximum of the density on a bond between two like atoms of a non-metal or metalloid to those atoms.", "The values leave out spin–orbit coupling.", "The remaining notes are on the crystal's structure and ground state.", "The gap of a halide in r²SCAN+rVV10 is typically 25 to 35% too narrow, by our tests.", "With spin–orbit coupling a gap in r²SCAN+rVV10 is usually too narrow, so it needn't be nearer the real one than the gap without."], "values": {"mean_charges_e": {"Rb": 0.83, "Na": 0.87, "Li": 0.89, "I": -0.86}, "mean_basin_volumes_Å3": {"Rb": 30.1, "Na": 10.4, "Li": 4.0, "I": 57.8}}, "structure": {"cell": {"a": 4.626, "b": 15.609, "c": 15.84}, "sites": [["Rb", "4c", 0, 0.1163, 0.25], ["Na", "8f", 0, 0.3718, 0.0525], ["Li", "4c", 0, 0.8417, 0.25], ["I", "4a", 0, 0, 0], ["I", "4c", 0, 0.4374, 0.25], ["I", "8f", 0, 0.2627, 0.6146]], "relaxed_in": "r²SCAN+rVV10", "starting_structure": "a calculated one from the Alexandria database"}, "ground_state": {"method": "r²SCAN+rVV10", "program": "our DFT code", "energy_above_hull_meV_per_atom": 13, "magnetic_order": "none"}, "run_times": {"this_property": ["Our DFT code, r²SCAN+rVV10 single point with Bader charges (16 atoms, 80 k-points): 14 s on 16 vCPUs (Intel Xeon)."]}}